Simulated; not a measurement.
{"formula": "V6PtAs", "space_group": "Pm-3", "property": "magnetic moments under pressure", "method": {"name": "r²SCAN, from cells of slightly less and more volume with the shape and atoms relaxed, at 0 K", "program": "dft", "known_error": "In our tests of r²SCAN on three strongly magnetic metals, the net moment's fall with pressure was within 12% of the measured one in two of them, but three times too small in YFe₂, and in 29 crystals whose d ln m/d ln V was 1 or more, another meta-GGA found no magnetic order in half, and typically differed by a factor of two in the rest."}, "notes": ["The values leave out spin–orbit coupling.", "The remaining notes are on the crystal's structure and ground state.", "r²SCAN can give a metal moments that are too large, or that the real one lacks, and can choose the wrong order."], "caution": "The crystal's structure or ground state is in some doubt; see the notes after the results.", "values": {"log_moment_slope_with_log_volume": 11.9, "hydrostatic_bulk_modulus_GPa": 194}, "structure": {"cell": {"a": 4.764}, "sites": [["V", "6f", 0.2517, 0, 0.5], ["Pt", "1a", 0, 0, 0], ["As", "1b", 0.5, 0.5, 0.5]], "relaxed_in": "r²SCAN", "starting_structure": "a calculated one from the Open Quantum Materials Database"}, "ground_state": {"method": "r²SCAN", "program": "dft", "energy_above_hull_meV_per_atom": 46, "magnetic_order": "antiferromagnetic", "kind_of_order_is_decided_in_this_method": false}, "notes_on_the_results": {"notes": ["With 2% less and more volume (steps of 0.02 in ln V), and the shape and atoms relaxed, in the same magnetic order, the pressure changes by +4.08 and −3.69 GPa, which is a bulk modulus of 194 GPa.", "The integral of the spin density's size, which is 0.37 μB per atom, changes by −25.23% when squeezed and by +22.30% when stretched, so d ln m/d ln V is 11.88.", "The remaining notes are on the crystal's structure and ground state.", "The magnetic order is undecided, since the lowest states are too close to rank with confidence.", "In its magnetic order, a distortion strains the crystal by up to 0.2%, which is averaged out in the structure that is given."]}, "run_times": {"this_property": ["r²SCAN relaxation in a fixed cell, 6 runs (16 atoms, 448 k-points, spin-polarised): from 63 s (2 steps) to 2.7 min (3 steps) on 16 vCPUs (AMD EPYC), summing to 10 min."]}}